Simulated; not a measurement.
{"conductor": "NiSi (MnP type)", "space_group": "Pnma", "boundary": "(011) twin boundary", "disorientation_deg": 62, "guest": "O as an interstitial", "series": ["The resistance that guests add to the (011) twin boundary of NiSi (MnP type)", "The resistance that O adds to conductors' grain boundaries"], "method": "Landauer transmission at zero bias between two semi-infinite perfect crystals, from plane-wave PAW DFT in our DFT code, in r²SCAN, PBEsol and LAK (the meta-GGA of Lebeda, Aschebrock and Kümmel), all on one structure. The junction's potential comes from a slab of 281 atoms, with about 15 Å or more of each crystal, k-points that span 38 Å or more, a Gaussian smearing of 0.1 eV and no search for lower electronic states. Each crystal's potential comes from a bulk run of its own. The plane waves fade out smoothly around 540 eV in r²SCAN, 510 eV in PBEsol and 570 eV in LAK. The conductance per area, G, is averaged over the electrons' energies at 300 K, with the atoms at rest, and is summed over 461 inequivalent k-points in r²SCAN, which the program refined. With G₁ and G₂ the perfect crystals' ballistic conductances, the specific resistance is 1/G − (1/G₁ + 1/G₂)/2, a formula that takes the arriving electrons' directions to be randomised. 1 fΩ m² is 10⁻¹⁵ Ω m². Those sizes and methods are of the cell with 1.51 guests per nm². The clean boundary has the same cutoffs, in its own repeat.", "structure_found_by": "The clean boundary is flat, ordered and at 0 K. 854 trials on interatomic potentials, ranked by the learned potential PET-MAD, proposed its forms, at the crystal's own composition. r²SCAN relaxed the best in a periodic bicrystal, whose boundaries are about 14 Å apart, and this is the lowest that ended soundly, or the simplest that ties with it. It was then set between two perfect crystals at r²SCAN's lattice, which were held at the offset of that bicrystal's grains, and r²SCAN relaxed the 20 Å between them again, in a slab with about 7 Å or more of each. At 1.51 guests per nm², a learned potential proposed the guest's sites, r²SCAN relaxed 7 of them, and the lowest sound one was taken. Every cell was relaxed as a bicrystal with guests at one of its two boundaries, whose grains could part and slide, and then between perfect crystals as the clean one was. The guests are an ordered array, and not a random one. The dilute guest had no moment over 0.1 μB, so no cell has spin.", "tests": "On 15 ordered grain boundaries in 11 conductors, 25 Å of each crystal in the slab changed the resistance by at most 0.5%. Relaxing a region about 10 Å thicker around each of those boundaries changed its resistance by at most 2%. As a second code, SIESTA with TBtrans repeated 200 of our smaller ordered boundaries in PBEsol, on the same structures and by the same formula. Of those, 95 had a guest, and 183 were drawn at random. It gave no result on 2 more. Our DFT code's whole resistance differed from SIESTA's by a median 1.3%, and by at most 20%. In seven null tests, in which the guest was the host's own atom in a shaken supercell, the resistance came within 1.5% of the clean boundary's, and our margin for a real change is twice that. Without the refined run, what the guests add in the main method moved by a median 0.2% of the clean boundary's resistance, and by at most 3%, in 51 cells of 19 cases. A null test at copper's coherent twin was then 3.6% off, so without that run the margin is 7% at a boundary that reflects under a tenth.", "lab_check": "We found no usable measurement of what a known amount of an impurity adds to a boundary's resistance. On elemental metals' clean boundaries this method missed its lab check, as in earlier studies, since real polycrystals resisted up to several times as much.", "the_dilute_site": {"about": "In r²SCAN, PBEsol and RPBE, on r²SCAN's structures, scaled to each method's lattice, at a fixed length and at 0 K. A negative energy favours the boundary over the guest's lowest such site in the bulk. In 20 tests, twice the area moved such an energy by about 0.04 eV on average (3 to 6% of the mean size), and by 0.2 eV at most. The lab check above isn't of these energies.", "sort": "an added atom", "distance_from_the_boundary's_plane_A": 3.39, "segregation_energy_eV": {"r²SCAN": -0.48, "PBEsol": -0.46, "RPBE": -0.43}}, "by_coverage": [{"guests_per_nm2": 1.51, "guests'_spacing_along_their_rows_and_between_those_A": [8.3, 8.0], "doubts": ["Some of these results are doubtful; see the notes after them."], "results": {"r²SCAN": {"specific_resistance_fOhm_m2": 2.43, "conductance_per_fOhm_m2": 0.2376, "perfect_crystal's_ballistic_conductance_per_fOhm_m2": 0.563, "percent_of_channels_reflected": 57.8, "program's_estimate_of_the_k_sum's_error_in_the_conductance_percent": 0.7}, "PBEsol": {"specific_resistance_fOhm_m2": 2.33, "conductance_per_fOhm_m2": 0.2446, "perfect_crystal's_ballistic_conductance_per_fOhm_m2": 0.57, "percent_of_channels_reflected": 57.1, "program's_estimate_of_the_k_sum's_error_in_the_conductance_percent": 0.7}, "LAK": {"specific_resistance_fOhm_m2": 2.49, "conductance_per_fOhm_m2": 0.2336, "perfect_crystal's_ballistic_conductance_per_fOhm_m2": 0.559, "percent_of_channels_reflected": 58.2, "program's_estimate_of_the_k_sum's_error_in_the_conductance_percent": 0.7}}, "clean_boundary's_specific_resistance_fOhm_m2": {"r²SCAN": 1.84, "PBEsol": 1.78, "LAK": 1.89}, "added_resistance_fOhm_m2": {"r²SCAN": 0.59, "PBEsol": 0.55, "LAK": 0.61}, "added_as_percent_of_the_clean": {"r²SCAN": 32, "PBEsol": 31, "LAK": 32}, "agreement": "All 3 methods with a value have it raise the resistance, by 31% to 32%.", "in_r²SCAN": {"guest's_neighbours_within_1.25_times_its_shortest_bonds_A": {"Si": [1.73, 1.78, 1.81]}, "widening_over_the_clean_boundary_A": 0.11, "grains'_slide_from_the_start_A": 0.03, "largest_change_in_a_distance_under_3.5_A_from_the_start_A": 0.04, "guest's_Bader_charge_e": -1.77}, "notes_on_the_results": {"doubts": ["In r²SCAN and PBEsol and LAK this cell or the clean one lacks the second, refined self-consistent run, so their difference is less sure."]}}], "the_boundary": {"about": "In r²SCAN, for the clean boundary in the periodic bicrystal. A bond joins unlike atoms within 2.94 Å. An atom is disturbed if its neighbours lie, as a root mean square, over a tenth of the shortest bond from their places in either grain.", "lattice_constants_A": [5.111, 3.345, 5.569], "energy_J_m2": 0.279, "excess_volume_A3_per_A2": 0.04, "repeat's_area_A2": 33.2, "the_boundary's_plane_is": "a glide plane", "disturbed_atoms_per_nm2": 12.0, "net_bonds_missing_per_nm2": 0.0, "shortest_distances_A": {"bicrystal": {"Ni–Ni": 2.6, "Ni–Si": 2.22, "Si–Si": 2.59}, "bulk": {"Ni–Ni": 2.64, "Ni–Si": 2.26, "Si–Si": 2.65}}}, "structure_at_1.51_guests_per_nm2": {"guest's_place_among_the_atoms_between_counted_from_0": 36, "repeat_in_the_plane_A": [[5.111, 6.4961, 0.0], [-5.111, 6.4961, 0.0]], "lower_crystal": {"fills_the_heights_below_A": 4.311, "vectors_A": [[5.111, 0.0, 0.0], [0.0, 6.4961, 0.0], [0.0, 1.7221, 2.8673]], "atoms_A": [["Ni", -1.237, 7.616, 8.437], ["Ni", 1.24, 10.864, 8.437], ["Ni", 3.795, 10.28, 8.787], ["Ni", 1.318, 7.032, 8.787], ["Si", -0.363, 10.506, 6.7], ["Si", 0.365, 8.98, 9.568], ["Si", 2.921, 7.389, 10.523], ["Si", 2.193, 8.915, 7.656]]}, "atoms_between_A": [["Si", 2.925, 3.928, 4.795], ["Si", -2.196, 3.923, 4.785], ["Si", 2.187, 7.168, 4.792], ["Si", -2.924, 7.176, 4.791], ["Ni", -1.247, 5.871, 5.578], ["Ni", 1.229, 9.122, 5.568], ["Ni", 3.876, 5.875, 5.581], ["Ni", 1.248, 2.626, 5.593], ["Ni", -1.314, 2.029, 5.889], ["Ni", 1.316, 5.281, 5.914], ["Ni", -1.319, 8.528, 5.911], ["Ni", -3.796, 5.286, 5.922], ["Si", 0.354, 7.227, 6.685], ["Si", 0.367, 0.737, 6.707], ["Si", -0.369, 10.48, 6.707], ["Si", -0.388, 3.979, 6.681], ["Si", 2.186, 8.862, 7.625], ["Si", -2.886, 8.86, 7.667], ["Si", -2.192, 5.622, 7.675], ["Si", 2.949, 5.627, 7.683], ["Ni", 1.221, 4.31, 8.359], ["Ni", 3.865, 7.599, 8.387], ["Ni", 1.252, 10.784, 8.429], ["Ni", -1.225, 7.557, 8.457], ["Ni", 1.31, 6.953, 8.761], ["Ni", -1.333, 3.725, 8.775], ["Ni", -3.806, 6.973, 8.807], ["Ni", -1.275, 10.286, 8.82], ["Si", 0.341, 2.429, 9.579], ["Si", -0.36, 5.639, 9.608], ["Si", 0.385, 8.928, 9.609], ["Si", -0.329, 12.201, 9.686], ["Si", 2.176, 3.988, 10.363], ["Si", 2.64, 7.539, 10.457], ["Si", -2.9, 4.092, 10.537], ["Si", -2.167, 7.274, 10.545], ["O", 3.853, 6.444, 11.014], ["Ni", -1.168, 9.155, 11.236], ["Ni", -1.255, 2.808, 11.323], ["Ni", 1.134, 5.975, 11.349], ["Ni", -3.747, 5.962, 11.392], ["Ni", 1.296, 2.121, 11.649], ["Ni", -1.318, 5.437, 11.734], ["Ni", 1.341, 8.804, 11.844], ["Si", -0.296, 0.697, 12.358], ["Ni", 2.615, 4.185, 12.455], ["Si", 0.067, 10.757, 12.456], ["Si", -0.29, 7.375, 12.457], ["Si", 0.28, 4.072, 12.497], ["Si", 3.015, 8.933, 13.454], ["Si", -2.928, 5.712, 13.506], ["Si", -2.153, 8.837, 13.559], ["Si", 2.173, 5.898, 13.609], ["Ni", 1.299, 10.213, 14.351], ["Ni", 3.911, 7.045, 14.411], ["Ni", -1.242, 4.366, 14.426], ["Ni", -1.232, 6.979, 14.467], ["Ni", 1.283, 3.722, 14.518], ["Ni", 1.31, 7.682, 14.576], ["Ni", -1.256, 10.893, 14.598], ["Ni", -3.759, 7.602, 14.628], ["Si", 0.426, 12.163, 15.392], ["Si", -0.367, 2.454, 15.423], ["Si", 0.421, 5.696, 15.432], ["Si", -0.364, 8.963, 15.441], ["Si", -2.803, 4.12, 16.355], ["Si", 2.921, 7.388, 16.423], ["Si", -2.2, 7.402, 16.456], ["Si", 2.284, 4.164, 16.459], ["Ni", 1.27, 8.71, 17.158], ["Ni", 1.259, 2.234, 17.166], ["Ni", -1.193, 5.46, 17.172], ["Ni", 3.941, 5.447, 17.179], ["Ni", -3.755, 6.013, 17.502], ["Ni", -1.278, 2.781, 17.54], ["Ni", 1.356, 6.036, 17.546], ["Ni", -1.27, 9.275, 17.558], ["Si", -0.304, 0.839, 18.302], ["Si", 0.417, 10.579, 18.308], ["Si", 0.39, 4.099, 18.32], ["Si", -0.311, 7.337, 18.322], ["Si", -2.162, 5.682, 19.255], ["Si", 2.23, 8.927, 19.259], ["Si", -2.885, 8.935, 19.263], ["Si", 2.959, 5.678, 19.263], ["Ni", -3.834, 6.982, 20.044], ["Ni", -1.201, 3.737, 20.045], ["Ni", -1.197, 10.232, 20.05], ["Ni", 1.281, 6.98, 20.052], ["Ni", 3.836, 7.563, 20.393], ["Ni", -1.281, 7.564, 20.404], ["Ni", 1.36, 10.81, 20.403], ["Ni", 1.356, 4.314, 20.413], ["Si", -0.32, 12.113, 21.173], ["Si", 0.398, 2.368, 21.175], ["Si", 0.402, 8.862, 21.175], ["Si", -0.324, 5.618, 21.176], ["Si", -2.883, 7.218, 22.133], ["Si", 2.231, 7.218, 22.134], ["Si", -2.149, 3.969, 22.133], ["Si", 2.965, 3.972, 22.136], ["Ni", 1.279, 5.269, 22.919], ["Ni", -1.2, 2.02, 22.918], ["Ni", -3.831, 5.269, 22.919], ["Ni", -1.2, 8.517, 22.918], ["Ni", 1.356, 9.106, 23.258], ["Ni", -1.277, 5.858, 23.257], ["Ni", 1.355, 2.611, 23.254], ["Ni", 3.836, 5.859, 23.255], ["Si", -0.326, 3.91, 24.041], ["Si", -0.325, 10.407, 24.042], ["Si", 0.405, 0.663, 24.042], ["Si", 0.404, 7.158, 24.042]], "upper_crystal": {"fills_the_heights_above_A": 24.52, "vectors_A": [[-5.111, 0.0, 0.0], [0.0, -6.4961, 0.0], [0.0, -1.7221, 2.8673]], "atoms_A": [["Ni", 6.389, 13.512, 20.044], ["Ni", 3.912, 10.264, 20.044], ["Ni", 1.357, 10.848, 20.394], ["Ni", 3.834, 14.096, 20.394], ["Si", 5.514, 10.621, 18.308], ["Si", 4.787, 12.147, 21.175], ["Si", 2.231, 13.738, 22.131], ["Si", 2.959, 12.212, 19.263]]}}, "run_times": ["r²SCAN relaxation between two leads, in our DFT code (96 atoms): 15 s on one H200.", "r²SCAN relaxation of a bicrystal and its third vector, in our DFT code, 2 runs (160 to 161 atoms): 92 to 115 s each on 32 vCPUs (AMD EPYC, AMD EPYC 9755).", "r²SCAN relaxation between two leads, in our DFT code (193 atoms): 25 s on one H100.", "r²SCAN transmission in our DFT code (281 atoms): 309 s on one H100.", "PBEsol transmission in our DFT code, 2 runs (140 to 281 atoms): 81 to 280 s each on one H100.", "LAK transmission in our DFT code, 2 runs (140 to 281 atoms): 76 to 322 s each on one H100.", "r²SCAN transmission in our DFT code (140 atoms): 1,272 s on 32 vCPUs (AMD EPYC 9755)."]}